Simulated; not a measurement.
{"formula": "K7TaAs4", "space_group": "Pmn2_1", "property": "band gap", "method": {"name": "HSE06, without phonons or spin–orbit coupling, but for the values that name the coupling", "program": "dft", "known_error": "In our tests on 150 semiconductors to which it gave 1 to 4 eV, HSE06 missed the measured gap by 0.3 eV on average, and was up to about 1 eV too narrow in ionic ones."}, "notes": ["The change that spin–orbit coupling makes to the gap is from HSE06 made self-consistent with it."], "values": {"band_gap_eV": 1.88, "gap_type": "direct", "valence_top_at": "Γ", "conduction_bottom_at": "Γ", "least_direct_gap_eV": 1.88, "band_gap_with_spin_orbit_eV": 1.87, "least_direct_gap_with_spin_orbit_eV": 1.87}, "measured": ["Measured: band gap 1.8 eV."], "structure": {"cell": {"a": 10.118, "b": 9.11, "c": 8.223}, "sites": [["K", "2a", 0, 0.0415, 0], ["K", "2a", 0, 0.3426, 0.2046], ["K", "2a", 0, 0.9104, 0.4722], ["K", "4b", 0.2088, 0.5351, 0.4918], ["K", "4b", 0.2145, 0.167, 0.6618], ["Ta", "2a", 0, 0.6782, 0.8678], ["As", "2a", 0, 0.4136, 0.7888], ["As", "2a", 0, 0.6857, 0.1687], ["As", "4b", 0.2051, 0.8107, 0.7717]], "relaxed_in": "r²SCAN+rVV10", "starting_structure": "a measured one from the Crystallography Open Database"}, "ground_state": {"method": "r²SCAN+rVV10", "program": "dft", "energy_above_hull_meV_per_atom": 0, "band_gap_eV": 1.63, "band_gap_with_spin_orbit_eV": 1.62, "magnetic_order": "none"}, "run_times": {"this_property": ["HSE06 single point with band energies (24 atoms, 3×3×3 k-mesh, bands at 7 k-points): 64 s on 32 vCPUs (AMD EPYC).", "HSE06 single point (24 atoms, 8 k-points): 19 s on 32 vCPUs (AMD EPYC).", "HSE06+SOC single point (24 atoms, 8 k-points): 1.8 min on 32 vCPUs (AMD EPYC).", "Together these used 1.7 vCPU-hours."]}}